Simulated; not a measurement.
{"formula": "SrCo5P3", "space_group": "Cmcm", "property": "orbital make-up of the electronic states", "method": {"name": "r²SCAN, with Löwdin's projections of the states", "program": "our DFT code", "known_error": "In our tests on 61 crystals, our DFT code and VASP agreed within 0.05 eV on a centre and 1 point on a share nine times in ten, but another choice of orbitals often changes a share by 10 to 60% of itself, and typically moves a centre by 0.1 eV, or by 0.3 for an early metal's d and 0.7 for a metal's p."}, "notes": ["Our DFT code projects the states on free atoms' orbitals, made orthogonal by Löwdin's method, and our own script averages over energy, so counts and shares are approximate.", "A shell's centre is the mean energy of the middle 80% of its filled states, over all its element's atoms, and its marks are the means around their 10% and 90% points. Its count includes its share of the bonds, so a formally empty shell has one too.", "Energies are from the Fermi level, and states are counted down to −12 eV, or −17 for P 3p. A shell may have gaps between its marks, so its centre is a mean and needn't be a level. Weight in a distant band can pull a mark far out, and the centre too.", "Densities of states are of both spins, and are converged to about 5%, except beside narrow peaks and in dips. Those at the Fermi level are averaged over about 0.1 eV, so beside a steep edge they take in its tail.", "The rest of the states lies in shells that aren't named, such as most elements' outer s, or in no orbital, as between the atoms. Most metals' empty p shells aren't projected on, so their neighbours' counts and shares take in part of that weight.", "The empty d shell of Sr is projected on for the shares, and not for the counts.", "The d shell of Sr is wide enough to take in part of the neighbours' states, so its weight at the Fermi level can be too high.", "The remaining notes are on the crystal's structure and ground state.", "r²SCAN puts the magnetic metals Cr, Fe and Co too low in energy beside many of their compounds, so one that has been made can seem unstable, most of all where that element is among its competing phases.", "r²SCAN can give a metal moments that are too large, or that the real one lacks, and can choose the wrong order."], "caution": "The crystal's structure or ground state is in some doubt; see the notes after the results.", "structure": {"cell": {"a": 3.582, "b": 11.571, "c": 11.361}, "sites": [["Sr", "4c", 0, 0.1616, 0.25], ["Co", "4a", 0, 0, 0], ["Co", "8f", 0, 0.1967, 0.5654], ["Co", "8f", 0, 0.4471, 0.1472], ["P", "4c", 0, 0.8807, 0.25], ["P", "8f", 0, 0.3806, 0.5357]], "relaxed_in": "r²SCAN", "starting_structure": "a calculated one from the Alexandria database"}, "values": {"filled_shells": {"Co 3d": {"electrons_per_atom": 8.0, "centre_eV": -2.21, "lower_mark_eV": -4.8, "upper_mark_eV": -0.7}, "P 3p": {"electrons_per_atom": 3.9, "centre_eV": -5.05, "lower_mark_eV": -7.1, "upper_mark_eV": -2.1}}, "states_at_the_fermi_level_per_eV_per_atom": 0.35, "mean_states_per_eV_per_atom_in_ranges_from_the_fermi_level": {"−1.5 to 0 eV": 1.2, "−0.3 to 0 eV": 0.38, "0 to 0.3 eV": 0.46, "0 to 1.5 eV": 0.58}, "shares_at_the_fermi_level_percent": {"Co 3d": 81, "P 3p": 10, "Sr 4d": 4, "the rest": 5}, "states_at_the_fermi_level_per_eV_per_atom_of_its_element": {"Sr 4d": 0.13, "Co 3d": 0.51, "P 3p": 0.11}}, "ground_state": {"method": "r²SCAN", "program": "our DFT code", "energy_above_hull_meV_per_atom": 25, "magnetic_order": "antiferromagnetic", "kind_of_order_is_decided_in_this_method": false}, "notes_on_the_results": {"notes": ["Within 1.5 eV of the Fermi level the density of states, per eV and atom and averaged over about 0.1 eV, is highest (1.84) at −1.00 eV. Within 1.5 eV of the Fermi level it is lowest (0.35) at the Fermi level.", "The remaining notes are on the crystal's structure and ground state.", "The magnetic order is undecided, since the lowest states are too close to rank with confidence."]}, "run_times": {"this_property": ["Our DFT code, r²SCAN single point with density of states, 2 runs (36 atoms, 90 k-points, 720-point k-mesh for the density of states, spin-polarised): 5.1 to 7.1 min each on 16 vCPUs.", "Of these, the runs added for the analysis of the shells (methods run: r²SCAN) used 82 vCPU-minutes.", "Of these, the runs added for the analysis of the Fermi level (methods run: r²SCAN) used 1.9 vCPU-hours.", "A calculation may also rest on runs that weren't added for it."]}}